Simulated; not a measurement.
{"formula": "MnNiP", "space_group": "Pnma", "property": "magnetocrystalline anisotropy and orbital moments", "method": {"name": "r²SCAN with spin–orbit coupling, in the projected form, by second variation, summed by tetrahedra, without the spins' canting", "program": "dft", "known_error": "On 20 ferromagnetic metals in our tests, given their measured structures and orders, it had the measured easy direction for 16 and the anisotropy constant within a factor of two for 10, but another order can reverse its sign. r²SCAN has no unique form for spins that can tilt. On 60 random magnets with small cells, in the DFT code but with smearing, older PAW data and coarser k-meshes, the spin–orbit part in its multicollinear form, which we trust less, differed from the projected form's by a median of 21%, and had the other sign for 6."}, "notes": ["The anisotropy is for 0 K, and includes the dipolar energy. We haven't tested the orbital moments against measurements.", "The remaining notes are on the crystal's structure and ground state.", "r²SCAN can give a metal moments that are too large, or that the real one lacks, and can choose the wrong order.", "r²SCAN's large moments on Mn made several metals' volumes over 5% too large in our tests."], "structure": {"cell": {"a": 5.87, "b": 3.585, "c": 6.794}, "sites": [["Mn", "4c", 0.0286, 0.25, 0.1718], ["Ni", "4c", 0.1458, 0.25, 0.5617], ["P", "4c", 0.2651, 0.25, 0.8737]], "relaxed_in": "r²SCAN", "starting_structure": "a calculated one from the Materials Project"}, "values": {"anisotropy_constant_MJ_per_m3": 0.0083, "anisotropy_energy_meV_per_magnetic_atom": 0.0019, "easy_axis": "b", "hard_axis": "a", "direction_is_clear_of_the_k_point_error": false, "orbital_moments_μB": {"spins along b": {"Mn": 0.004}, "spins along c": {"Mn": 0.004}}}, "ground_state": {"method": "r²SCAN", "program": "dft", "energy_above_hull_meV_per_atom": 0, "magnetic_order": "antiferromagnetic"}, "notes_on_the_results": {"notes": ["In the calculated order, spins are parallel out to 2.96 Å, and opposed in all of the Mn–Mn pairs at 3.12 Å and in none at 3.59 Å. The real crystal's pattern can be another.", "Spin–orbit coupling is added to the collinear state by second variation. In r²SCAN the spin moments within atomic spheres are Mn ±3.45, P ±0.04 μB.", "The easiest direction comes out as b. Spins along c cost 0.0019 meV per magnetic atom more, and along a, the hardest, 0.0550. The barrier between the first two is K = 0.0083 MJ/m³, to within about 0.0098 from the k-points and how they are summed. K is too near its error, so which direction is easier isn't settled.", "In meV per magnetic atom, the energy along c less that along b is made of −0.0177 from spin–orbit coupling in second variation with smearing, −0.0040 from removing the smearing and +0.0236 from the dipolar fields between the atoms (without a sample's shape). Half the change in each element's spin–orbit energy is Mn +0.0098, Ni −0.0290, P +0.0023. That splits what two elements cause together equally between them, and would add up to the first part if second order were exact.", "Orbital moments are means over a site's atoms, projected on orthogonalised (Löwdin) atomic orbitals, in second variation, and positive where parallel to the atom's spin.", "The dipolar part is summed over the spin density of the run without spin–orbit coupling. It leaves out each atom's field on itself, taking an atom to be all the points that lie nearest to it. With touching spheres as the atoms, it would be +0.0235 meV per magnetic atom, in place of +0.0236.", "In its projected form, r²SCAN sees the spin density only along the direction that is being tested, so a tilt of the spins away from that direction has no exchange field. Symmetry lets the spins cant when they lie along some of these directions. The projected form leaves out the energy of that canting, which can exceed the whole anisotropy, and reverse its sign.", "The finest k-mesh has 3,024 points. The directions' energies are summed on it by tetrahedra, which have no smearing but converge more slowly with the k-mesh. The density, the spin and orbital moments and the elements' shares have a Gaussian smearing of 0.1 eV. The PAW data and the cutoff, of 528 eV, are the defaults of the DFT code."]}, "run_times": {"this_property": ["r²SCAN single point (12 atoms, 378 k-points, spin-polarised): 27 s on 8 vCPUs (Intel Xeon).", "NumPy and SciPy, dipolar sum over the spin density: 4 s on 8 vCPUs (Intel Xeon).", "r²SCAN single point with force-theorem magnetic anisotropy, continued from the converged state (12 atoms, 378 k-points, 3,024-point k-mesh for the non-self-consistent bands, spin-polarised): 5.1 min on 8 vCPUs (Intel Xeon).", "Together these used 45 vCPU-minutes."]}}